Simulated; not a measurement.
{"formula": "Ti5TaRu6", "space_group": "Immm", "property": "Bader charges", "method": {"name": "r²SCAN, with Bader's analysis of the density", "program": "our DFT code", "known_error": "In our tests on over 100 crystals, our DFT code's and VASP's mean charges of an element differed by 0.01 e in the median, and by about 0.3 e at most, in perchlorates, where our DFT code's match a calculation with all the electrons."}, "notes": ["A Bader charge is not an oxidation state: in a salt it's usually smaller, and in an alloy it also counts how the atoms share the space.", "Our own script averages the atoms' charges, and gives any maximum of the density on a bond between two like atoms of a non-metal or metalloid to those atoms.", "Electrons between the atoms, as in an electride, count as an atom's unless the density has a maximum there.", "The values leave out spin–orbit coupling."], "values": {"mean_charges_e": {"Ti": 1.45, "Ta": 1.2, "Ru": -1.41}, "mean_basin_volumes_Å3": {"Ti": 9.2, "Ta": 13.2, "Ru": 19.4}}, "structure": {"cell": {"a": 4.359, "b": 6.163, "c": 13.073}, "sites": [["Ti", "2a", 0, 0, 0], ["Ti", "4i", 0, 0, 0.3319], ["Ti", "4j", 0.5, 0, 0.1672], ["Ta", "2d", 0.5, 0, 0.5], ["Ru", "4h", 0, 0.2519, 0.5], ["Ru", "8l", 0, 0.2491, 0.1671]], "relaxed_in": "r²SCAN", "starting_structure": "a calculated one from the Alexandria database"}, "ground_state": {"method": "r²SCAN", "program": "our DFT code", "energy_above_hull_meV_per_atom": 0, "magnetic_order": "none"}, "run_times": {"this_property": ["Our DFT code, r²SCAN single point with Bader charges (12 atoms, 480 k-points): 43 s on 4 vCPUs (AMD EPYC)."]}}